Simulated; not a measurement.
{"formula": "MoRhPt6", "space_group": "C2/m", "property": "optical response and colour of a metal", "method": {"name": "r²SCAN", "program": "dft", "known_error": "In our tests on 21 metals, its reflectance near 633 nm missed the measured one by 4 percentage points in the median, but by 19 to 28 in copper, TiN and AuAl₂, and in an earlier test by 38 in VN."}, "notes": ["The spectrum is that of independent particles, without local fields or spin–orbit coupling. The free electrons' damping isn't calculated, but taken as 0.1 eV. The transitions between bands are smeared by 0.1 eV, and their lifetimes, which would smooth peaks and dips, are left out.", "A reflectance is a flat surface's at normal incidence, and the colour is that of its mirror reflection in daylight. They and ε are means over polarisations. The film is free-standing and has that mean ε, and the sunlight is AM1.5G. The sphere is far smaller than the wavelength, and a value for a range is a mean over photon energy.", "The lowest plasmon is taken as the first energy at which ε₁ rises through zero with an ε₂ under 2, or under 5 if that zero is sharp."], "structure": {"cell": {"a": 8.823, "b": 3.889, "c": 7.831, "beta": 116.53}, "sites": [["Mo", "2a", 0, 0, 0], ["Rh", "2c", 0, 0, 0.5], ["Pt", "4i", 0.2508, 0, 0.8766], ["Pt", "4i", 0.2524, 0, 0.3741], ["Pt", "4i", 0.4974, 0, 0.7557]], "relaxed_in": "r²SCAN", "starting_structure": "a calculated one from the Alexandria database"}, "values": {"unscreened_plasma_energy_of_free_electrons_eV": 3.55, "least_unscreened_plasma_energy_over_polarisations_eV": 3.37, "polarisation_of_plasmon_and_onset": "none, as they are those of the mean ε", "lowest_plasmon_eV": null, "interband_onset_eV": null, "reflectance_percent": {"450 nm": 70, "550 nm": 74, "633 nm": 76, "650 nm": 76}, "permittivity_at_633_nm": {"ε1": -25, "ε2": 39}, "interband_ε2": {"0.5 eV": 166, "0.75 eV": 133, "1 eV": 122, "1.25 eV": 89, "1.5 eV": 61, "2 eV": 37, "3 eV": 19, "5 eV": 5.5}, "plasmonic_quality_−ε1/ε2_at_633_nm": 0.65, "colour_CIELAB": {"L*": 89, "a*": 0, "b*": 3, "C*": 3}, "sunlight_absorbed_by_an_opaque_piece_percent": 24, "daylight_through_a_10_nm_film_percent": 11, "width_of_hyperbolic_range_eV": 0.0, "absorption_of_a_small_sphere_in_water_um2_per_um3": {"400 to 700 nm": 8.2, "700 to 1350 nm": 1.8}, "mean_interband_ε2_from_800_to_2500_nm": 112}, "ground_state": {"method": "r²SCAN", "program": "dft", "energy_above_hull_meV_per_atom": 22, "magnetic_order": "none"}, "notes_on_the_results": {"notes": ["The free electrons' plasma energy is 3.55 eV (3.7 along b, 3.5 at 3° from a and 3.4 nearly perpendicular to the ab plane). The mean ε₁ first rises through zero at 0.24 eV, but with an ε₂ of 285 that is too damped to count as a plasmon. The mean ε has no plasmon up to 24 eV.", "The mean ε₂ of the transitions between bands is already over 1 at 0.3 eV, the lowest energy that is looked at, so no onset is given.", "At 633 nm, depending on the polarisation, the reflectance runs from 75 to 77%, a contrast of 2 points.", "The absorption of a small sphere of it in water has no strong, clear peak between 0.5 and 5 eV, but rises to 87 μm² per μm³ by 5 eV. The sphere's plasmon needs ε₁ near −3.5 and a small ε₂.", "From 0.60 eV to 1.07 eV, ε₁ is negative for one polarisation and positive for another, and that is the widest of several such stretches. But to count as hyperbolic it has to be larger in size than ε₂ in both, and no such range is 0.05 eV wide. Within that stretch it comes nearest at 0.93 eV, where ε is −20 + 116i at 7° from a and 21 + 121i nearly perpendicular to the ab plane."]}, "run_times": {"this_property": ["r²SCAN single point with independent-particle optics (8 atoms, 480 k-points, 240-point k-mesh for the optics, 149 bands, k·p interpolation between the k-points): 3.1 min on 4 vCPUs (AMD EPYC)."]}}